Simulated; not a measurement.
{"fragment": "Si", "formula": "Si", "covered_by": "O*, 12 in the cell, or 10.7 a nm²", "face": "Mo(110)", "about": "Part of a network of reactions for the thermal atomic layer deposition of Mo on itself. The slab was cut from the crystal at rev-vdW-DF2's lattice (a = 3.149 Å), and is 6.7 Å thick, with its lowest 50% of atoms held. In rev-vdW-DF2's tests of this slab with Cl, CO and an adatom, a finer k-mesh than the energies' moved an energy of adsorption by up to 0.03 eV (1.5%), a wider cell (where the site was the same) by 0.02 eV (0.8%), and more held layers by 0.02 eV (0.9%), where the percentages are of those energies' mean size. ", "method": "Plane-wave PAW DFT in our DFT code. rev-vdW-DF2 made the structures and vibrations, from starts that learned potentials proposed, and r²SCAN+rVV10, optB88-vdW and RPBE are single points on those structures. optB88-vdW is close kin to rev-vdW-DF2, so their agreement shows little. RPBE has no dispersion, so it binds large fragments too weakly, to the slab and to each other. A star marks what is adsorbed. Energies are electronic, with no zero-point energy unless they say so. PET-MAD ran with D3 dispersion. The slab is Mo64, with its lowest 32 atoms held, in a cell of 1.12 nm² by 22.5 Å, with a dipole correction. Its k-mesh is 2×2 shifted for structures and 3×3 for energies, which are extrapolated from a Gaussian smearing of 0.2 eV. Each energy had a search for lower electronic states. rev-vdW-DF2's also tested for a magnet, and the other methods have spin only where it found one. In a bond or a structure the slab's atoms are marked (s) and the layer's (l), and z is from the slab's highest atom under the layer alone. Atoms count as bonded within 1.22 times the sum of their covalent radii plus 0.1 Å, and hollows of different stacking aren't told apart. Wavenumbers are with the slab held still, so by the reduced mass the stretch of a bond to one of its atoms is too low, by up to about half where that atom is much the lighter. The layer is held still too, so the stretch of a heavy atom's bond to one of its light atoms can be several times too low. The layer's copies are spectators, and whatever the equation names is added to them. Every structure has that same count, which stay whole on the slab but are arranged anew, and its energy is taken against the layer alone, as its own search arranged it, which needn't be the lowest way. What is added can squeeze the spectators into the rest of a small cell, which can cost more than on a wide face at this coverage. Only a metal atom that is added, bare or in a complex, may bond to spectators, and not if one of its ligands is their like. Any other bond to one counts as another species, and so as another step. Whether such a layer would form, or last at a process's temperature, isn't tested here.", "the_layer_alone_in_rev-vdW-DF2": {"copies_by_their_bonds": {"O to 3 Mo": 11, "O to 4 Mo": 1}}, "known_errors": ["Against 9 binding energies of H, O and small molecules on Ru, Rh and Ir, derived from measurements, the mean absolute error was 0.33 eV (29% of the mean size) in rev-vdW-DF2, 0.49 (43%) in r²SCAN+rVV10, 0.33 (29%) in optB88-vdW and 0.29 (25%) in RPBE. In rev-vdW-DF2, all of them were too strong. RPBE's error is mostly that of NH₃ and two alkanes, which it binds too weakly or not at all. In rev-vdW-DF2, 7 differences between them of over 0.2 eV (0.61 on average) were 25% off, and 100% had the right sign. So rev-vdW-DF2 missed our pass mark (0.2 eV and 25%, with differences under 50% off and 85% right in sign). Trends between faces are barely tested. No measured case had a halogen, a precursor or a large ligand, or was on Mo or a compound.", "No measured case had B, Si, P, a bare cluster or a C–C scission, and the error in an energy of formation grows with each atom.", "That check is of clean faces. Among spectators only two values were checked, water's binding among O on Ru and CO's barrier to burning among O on Rh (with 0.44 of a layer, against the measured 0.5), and the mean absolute error was 0.18 eV (20% of the mean size) in rev-vdW-DF2, 0.33 (37%) in r²SCAN+rVV10, 0.18 (21%) in optB88-vdW and 0.27 (30%) in RPBE. These are too few for a pass.", "A lower arrangement may exist. A fragment that is no step's reactant has seldom had such a start.", "Of 161 random states and tops on covered faces, a search twice as long from another seed found one lower by over 0.1 eV for 29 (18%), by 1.12 eV at most, and only a higher one for 25. It found one for 1 of the 2 that had none.", "In 14 random cases with no spin in the narrower cells, VASP's r²SCAN+rVV10 gave the saddles' heights over their two ends within 0.008 eV of this program's on average (1.0% of their mean size), and 0.04 eV at worst."], "search": "The learned potential PET-MAD relaxed 56 starts, and then 48 changes to the lowest. Some were set aside, as it bonded to a spectator (3 starts). Another learned potential relaxed the lowest again. DFT relaxed 5 of the proposed structures.", "reaction": "SiH4(g) → Si* + 2 H2(g)", "its_energy_eV": {"covered": {"rev-vdW-DF2": -0.46, "r²SCAN+rVV10": -0.39, "optB88-vdW": -0.31, "RPBE": -0.09, "range": "0.37 eV, 118% of their mean size (0.15 eV without RPBE)", "signs": "agree"}, "clean": {"rev-vdW-DF2": -1.16, "r²SCAN+rVV10": -1.19, "optB88-vdW": -1.05, "RPBE": -0.89}}, "rise_from_the_clean_face_eV": {"rev-vdW-DF2": 0.7, "r²SCAN+rVV10": 0.8, "optB88-vdW": 0.74, "RPBE": 0.8, "range": "0.10 eV, 13% of their mean size (0.10 eV without RPBE)", "signs": "agree"}, "in_rev-vdW-DF2": {"bonded": "Si to 4 Mo", "bonded_on_the_clean_face": "Si to 4 Mo", "bonds_to_the_slab_Å": {"Si1–Mo(s)": [2.47, 2.47, 2.7, 2.78]}, "bader_charge_e": -0.06, "work_function_eV": {"the_layer_alone": 5.94, "with_it": 6.06}, "wavenumbers_cm-1": "174 259 301", "to_the_nearest_spectators_Å": ["Si1–O(l) 3.30", "Si1–O(l) 3.35", "Si1–O(l) 3.41"], "structure_Å": "Si1 0.00 0.00 1.67; Mo(s) -1.07 -1.28 -0.15; Mo(s) -1.84 1.31 0.04; Mo(s) 1.60 -1.14 -0.19; Mo(s) 0.85 1.43 -0.16; O(l) 1.19 3.02 1.08; O(l) -2.36 -2.30 1.06; O(l) -3.34 0.40 1.10"}, "run_times": ["a search for a fragment's layers with the learned potential PET-MAD (89 atoms): 1,288 s on 16 vCPUs (AMD EPYC).", "anneals by molecular dynamics, and relaxations with a learned potential, and not DFT (76 atoms): 125 s on one shared H100.", "relaxations with a learned potential, and not DFT, 2 runs (76 to 77 atoms): 2 s each on one shared H100.", "rev-vdW-DF2 relaxation of a slab in our DFT code, 10 runs (76 to 77 atoms): 40 to 108 s each on 16 vCPUs (AMD EPYC, Intel Xeon).", "rev-vdW-DF2 single point on a slab in our DFT code, with a search for lower electronic states, 3 runs (76 to 77 atoms): 17 to 409 s each on 16 vCPUs (AMD EPYC).", "a search for a fragment's poses with the learned potential PET-MAD (65 atoms): 43 s on 16 vCPUs (AMD EPYC).", "a search for a fragment's poses among spectators with the learned potential PET-MAD (77 atoms): 118 s on 16 vCPUs (AMD EPYC).", "r²SCAN+rVV10 single point on a slab in our DFT code, with a search for lower electronic states, 2 runs (76 to 77 atoms): 117 to 251 s each on 16 vCPUs (AMD EPYC, Intel Xeon).", "optB88-vdW single point on a slab in our DFT code, with a search for lower electronic states, 2 runs (76 to 77 atoms): 35 to 68 s each on 16 vCPUs (AMD EPYC, Intel Xeon).", "RPBE single point on a slab in our DFT code, with a search for lower electronic states, 2 runs (76 to 77 atoms): 31 s each on 16 vCPUs (AMD EPYC).", "rev-vdW-DF2 force constants of an adsorbate by finite differences in our DFT code (77 atoms): 274 s on 16 vCPUs (Intel Xeon)."]}